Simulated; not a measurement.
{"formula": "V2AuAl", "space_group": "I4/mmm", "property": "relaxed structure and formation energy", "method": {"name": "r²SCAN", "program": "our DFT code", "known_error": "On magnetic metals in our tests, it missed measured formation enthalpies by 0.08 eV per atom and volumes by 2% on average. Its competing phases and elements may have used one too. Put on one zero, their energies agreed within 0.13 meV per atom in nine of ten, but about one magnetic run in fifty ended in another state."}, "notes": ["A learned potential took the relaxation's first steps, and DFT finished it. No distortion of lower symmetry was looked for, except any that an order of spins or orbitals brings, so the crystal may be unstable against one.", "The values with spin–orbit coupling rest on a further run, with no atom moved and the spins started along c. All the others leave it out. In our tests on six compounds, our DFT code and VASP differed by 0.01 eV per atom on average in the coupling's effect on the formation energy.", "The hull is built from a list of measured and predicted phases of these elements, in the same method. Most of those were relaxed by a learned potential and then loosely by DFT, which in a few left the potential's cell as it was.", "In our tests the cohesive energies of 22 transition metals missed by 0.4 eV per atom on average, and a compound carries its elements' errors in proportion.", "The states at the Fermi level are averaged over about 0.1 eV.", "The formation energy is relative to bcc V, fcc Au and fcc Al.", "Our list of phases has no other structure of this formula, so none was compared.", "r²SCAN can give a metal moments that are too large, or that the real one lacks, and can choose the wrong order.", "r²SCAN's large moments on V made several metals' volumes over 5% too large in our tests."], "values": {"formation_energy_eV_per_atom": -0.369, "energy_above_hull_meV_per_atom": 0, "cohesive_energy_eV_per_atom": 4.46, "band_gap_eV": 0.0, "states_at_fermi_level_per_eV_per_atom": 0.49, "unenhanced_sommerfeld_coefficient_mJ_per_K2_per_mol_of_atoms": 1.15, "density_g_per_cm3": 9.1, "volume_Å3_per_atom": 14.86, "magnetic_order": "antiferromagnetic", "kind_of_order_is_decided_in_this_method": true, "net_moment_μB_per_formula_unit": 0.0, "formation_energy_with_spin_orbit_eV_per_atom": -0.396, "band_gap_with_spin_orbit_eV": 0.0, "states_at_fermi_level_with_spin_orbit_per_eV_per_atom": 0.49, "dimensions_of_bonding": 3, "is_polar": false, "nearest_neighbours_Å": {"Au–Al": 2.64, "V–V": 2.64}, "neighbours": {"V": "4 V at 2.64 Å, 4 Au at 2.84 Å and 4 Al at 2.84 Å [cuboctahedron]", "Au": "4 Al at 2.64 Å and 8 V at 2.84 Å [cuboctahedron]", "Al": "4 Au at 2.64 Å and 8 V at 2.84 Å [cuboctahedron]"}, "shortest_distances_of_other_pairs_Å": {"Au–Au": 3.73, "Al–Al": 3.73}, "lowest_mixture_of_other_formulas": [{"formula": "VAuAl", "space_group": "P6_3/mmc", "share_of_atoms": 0.6, "formation_energy_eV_per_atom": -0.397, "structure_is_from": "our own calculations"}, {"formula": "V3Al", "space_group": "Fm-3m", "share_of_atoms": 0.2, "formation_energy_eV_per_atom": -0.278, "structure_is_from": "our own calculations"}, {"formula": "V3Au", "space_group": "Pm-3n", "share_of_atoms": 0.2, "formation_energy_eV_per_atom": -0.121, "structure_is_from": "the Materials Project"}], "energy_above_that_mixture_meV_per_atom": -51}, "structure": {"cell": {"a": 3.728, "c": 8.557}, "sites": [["V", "4d", 0, 0.5, 0.25], ["Au", "2a", 0, 0, 0], ["Al", "2b", 0, 0, 0.5]], "relaxed_in": "r²SCAN", "before_relaxation": {"source": "a calculated one from the Alexandria database", "space_group": "Immm", "cell": {"a": 3.648, "b": 3.75, "c": 8.575}, "sites": [["V", "4i", 0, 0, 0.2502], ["Au", "2b", 0, 0.5, 0.5], ["Al", "2d", 0.5, 0, 0.5]]}}, "notes_on_the_results": {"notes": ["The crystal's relaxation began in space group Immm with 4 atoms in the primitive cell, and ended within 0.03 Å of the higher symmetry of space group I4/mmm.", "The relaxed crystal is itself among the listed phases, one from Alexandria."]}, "run_times": {"relaxation_and_ground_state": ["The learned potential PET-OMat, first guess at the structure, which DFT may not use (4 atoms): 8 s on 4 vCPUs (AMD EPYC).", "Our DFT code, r²SCAN single point, 13 runs: from 7 s (4 atoms, 147 k-points, spin-polarised) to 25 s (8 atoms, 432 k-points, spin-polarised, light settings) on 4 vCPUs (AMD EPYC), summing to 3.1 min.", "Our DFT code, r²SCAN single point, 7 runs (spin-polarised, light settings): from 6 s (8 atoms, 432 k-points) to 17 s (16 atoms, 240 k-points) on 16 vCPUs (AMD EPYC), summing to 86 s.", "Our DFT code, r²SCAN relaxation, 2 runs (4 atoms, 600 k-points): 12 s (6 steps) and 13 s (7 steps) on 4 vCPUs (AMD EPYC).", "Our DFT code, r²SCAN relaxation, 4 runs: from 14 s (4 atoms, 3,888 k-points, 5 steps) to 30 s (4 atoms, 3,888 k-points, spin-polarised, 4 steps) on 16 vCPUs (AMD EPYC), summing to 76 s.", "Our DFT code, r²SCAN single point with band energies (4 atoms, 3,888 k-points, bands at 605 k-points, spin-polarised): 22 s on 16 vCPUs (AMD EPYC).", "Our DFT code, r²SCAN single point with density of states (4 atoms, 3,087 k-points, spin-polarised): 18 s on 16 vCPUs (AMD EPYC).", "Our DFT code, r²SCAN+SOC single point with density of states (4 atoms, 3,087 k-points): 2.8 min on 16 vCPUs (AMD EPYC).", "Together these used 1.9 vCPU-hours."]}}